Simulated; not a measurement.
{"formula": "PuBr3Cl", "space_group": "Imma", "property": "refractive index and optical absorption", "method": {"name": "r²SCAN+rVV10 by independent particles, moved to HSE06's gap, without excitons, local fields, phonons or spin–orbit coupling", "program": "dft", "known_error": "We have no test on magnets, and in our tests on 54 other crystals with direct gaps over 1.2 eV, it missed the refractive index measured below the gap by 3% on average."}, "notes": ["Spin–orbit coupling, which is left out, splits a partly filled f shell, and may change the gap and this spectrum markedly.", "The onsets share the error of HSE06's gap. We have no test on such magnets, and in our tests on four magnetic dioxides of actinides HSE06 missed the measured gap by 0.3 eV on average.", "The remaining notes are on the crystal's structure and ground state.", "A partly filled 5f shell has several states in r²SCAN, and a calculation can end in one that is up to 0.1 eV per atom above the lowest, with another gap and another ranking of the magnetic orders.", "r²SCAN puts the filled 5f levels of plutonium too high and the empty ones too low, so the real gap may be much wider than r²SCAN's, as it was by 1.5 to 2 eV in our tests of three dioxides.", "With spin–orbit coupling a gap in r²SCAN+rVV10 is usually too narrow, so it needn't be nearer the real one than the gap without.", "r²SCAN+rVV10 can choose the wrong magnetic order, or give one to a crystal that really has none."], "caution": "Some of these results are doubtful; see the notes after them.", "structure": {"cell": {"a": 8.44, "b": 9.073, "c": 8.646}, "sites": [["Pu", "4c", 0.25, 0.25, 0.25], ["Br", "4e", 0, 0.25, 0.0324], ["Br", "8g", 0.25, 0.5427, 0.25], ["Cl", "4e", 0, 0.25, 0.4431]], "relaxed_in": "r²SCAN+rVV10", "starting_structure": "a calculated one from the Alexandria database"}, "values": {"refractive_index_at_long_wavelengths": 2.11, "electronic_permittivity": 4.47, "refractive_index_at_589_nm": 2.34, "refractive_index_at_589_nm_by_polarisation": {"along a": 2.16, "along b": 2.77, "along c": 2.02}, "birefringence_at_long_wavelengths": 0.448, "birefringence_at_589_nm": 0.75, "abbe_number": null, "onset_of_direct_absorption_at_1_per_μm_eV": 1.88, "onset_above_band_gap_eV": 0.15, "onset_of_direct_absorption_at_10_per_μm_eV": 2.48, "direct_absorption_at_589_nm_per_μm": 4.5, "efficiency_of_an_ideal_solar_cell_0.5_μm_thick_by_direct_absorption_percent": 23.2}, "ground_state": {"method": "r²SCAN+rVV10", "program": "dft", "energy_above_hull_meV_per_atom": 46, "magnetic_order": "antiferromagnetic", "kind_of_order_is_decided_in_this_method": false}, "notes_on_the_results": {"notes": ["Every transition is moved up by 0.77 eV, which makes the least direct gap 1.77 eV, as in HSE06. The band gap in HSE06 is 1.73 eV, and without phonons nothing is absorbed between the two.", "The transition across r²SCAN+rVV10's least direct gap is forbidden or nearly so: its Kane energy 2|p|²/m is under 0.01 eV. The first transition at that point whose mean Kane energy is 1 eV or more lies 2.76 eV higher.", "The polarisations' onsets lie close together: their spread, from where one reaches 1 per μm to where all do, is 0.08 eV.", "Up to 9 eV, the mean ε₂, smoothed by 0.1 eV, has 6 peaks, of which the lowest in energy and the most prominent are 4.0 at 2.7 eV, 3.3 at 4.0 eV, 3.3 at 5.7 eV and 2.7 at 7.3 eV.", "Light of 589 nm lies above the direct gap, so the index there is the real part of a complex one, which we haven't tested and which can change fast with the wavelength. The mean index rises by 0.1005 from 656 to 486 nm, for an Abbe number of 13.3, which doesn't count, since the crystal absorbs at or near those wavelengths.", "Sunlight (AM1.5G) offers 21.8 mA/cm² above the band gap of 1.73 eV, of which a film 500 nm thick on a mirror, with no reflection at its front, absorbs 17.7. With only the radiative loss of a perfect absorber with that gap, a film's efficiency would be 23.2%.", "In a magnet one shift for all transitions is crude, and those within an ion's own shell, which colour many such crystals, are missing. Local fields would lower the index and the absorption most for light polarised perpendicular to its chains. With Pu, spin–orbit coupling could lower the edge by anything from almost nothing to about 1.2 eV, and no value from this spectrum is corrected for that. If p, d or f levels of Pu form a band edge, spin–orbit coupling mixes them, which can brighten a weak or forbidden transition, though not one that parity forbids. r²SCAN+rVV10 misplaces the f levels of Pu, so the transitions from or to them are unreliable.", "The order of its spins splits polarisations that the given structure makes alike, so the spread of the onsets is unsure, and the birefringence may owe something to that order.", "The remaining notes are on the crystal's structure and ground state.", "The ground state's moments on plutonium are the spins alone, without the orbital moments that spin–orbit coupling brings. The real moments on plutonium, and their order, may be quite different, or they may vanish.", "The magnetic order is undecided, since the lowest states are too close to rank with confidence.", "The gap depends on the order: in r²SCAN+rVV10 and on the same k-points, another state, with a net moment of 4.0 μB per formula unit, has a gap that is 0.13 eV narrower."]}, "run_times": {"this_property": ["HSE06 single point with band energies, 2 runs (20 atoms, 16 k-points, bands at 3 k-points, spin-polarised): 6.5 to 7.2 min each on 32 vCPUs (Intel Xeon).", "PBEsol+U single point, 2 runs (20 atoms, 4 k-points, spin-polarised): 15 to 37 s each on 4 vCPUs (Intel Xeon).", "PBEsol+U search for the lowest filling of the orbitals (20 atoms, 4 k-points, spin-polarised, light settings): 2.5 min on 4 vCPUs (Intel Xeon).", "r²SCAN+rVV10 single point with independent-particle optics, 2 runs (20 atoms, 64 k-points, spin-polarised): 1.8 min (1 k-point for the optics, 81 empty bands) and 49 min (162 empty bands, k·p interpolation between the k-points) on 16 vCPUs (Intel Xeon).", "Together these used 21 vCPU-hours."]}}